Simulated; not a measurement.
{"formula": "CaBi2O4", "space_group": "Imma", "property": "Bader charges", "method": {"name": "r²SCAN, with Bader's analysis of the density", "program": "our DFT code", "known_error": "In our tests on over 100 crystals, our DFT code's and VASP's mean charges of an element differed by 0.01 e in the median, and by about 0.3 e at most, in perchlorates, where our DFT code's match a calculation with all the electrons."}, "notes": ["A Bader charge is not an oxidation state: in a salt it's usually smaller, and in an alloy it also counts how the atoms share the space.", "Our own script averages the atoms' charges, and gives any maximum of the density on a bond between two like atoms of a non-metal or metalloid to those atoms.", "The values leave out spin–orbit coupling.", "The remaining notes are on the crystal's structure and ground state.", "The gap in r²SCAN is typically 20 to 30% too narrow, by our tests.", "With spin–orbit coupling a gap in r²SCAN is usually too narrow, so it needn't be nearer the real one than the gap without."], "values": {"mean_charges_e": {"Ca": 1.58, "Bi": 1.85, "O": -1.32}, "mean_basin_volumes_Å3": {"Ca": 11.9, "Bi": 20.5, "O": 16.4}}, "structure": {"cell": {"a": 6.867, "b": 7.062, "c": 9.791}, "sites": [["Ca", "4a", 0, 0, 0], ["Bi", "4c", 0.25, 0.25, 0.25], ["Bi", "4e", 0, 0.25, 0.6255], ["O", "8h", 0, 0.0168, 0.241], ["O", "8i", 0.2365, 0.25, 0.0076]], "relaxed_in": "r²SCAN", "starting_structure": "a calculated one from the Alexandria database"}, "ground_state": {"method": "r²SCAN", "program": "our DFT code", "energy_above_hull_meV_per_atom": 119, "magnetic_order": "none"}, "notes_on_the_results": {"notes": ["The remaining notes are on the crystal's structure and ground state.", "The crystal lies 119 meV per atom above another structure of this formula, one from the Materials Project in space group C2/c."]}, "run_times": {"this_property": ["Our DFT code, r²SCAN single point with Bader charges (14 atoms, 192 k-points): 28 s on 4 vCPUs (AMD EPYC)."]}}